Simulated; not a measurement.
{"formula": "Ti2GeO6", "space_group": "P4_2/mnm", "property": "dielectric response", "method": {"name": "r²SCAN perturbation theory, at 0 K", "program": "dft", "known_error": "In our tests against measurements, in r²SCAN, electronic permittivities over 5, in transition metals' compounds, were typically 16% too high (12 crystals)."}, "notes": ["The indices and the reflectance, at normal incidence, hold well below the gap and above the vibrations, and the polarisability is by Clausius and Mossotti's relation. A single permittivity is a mean over directions, and the single index and the reflectance follow from the mean electronic permittivity. The principal indices are listed lowest first, and the birefringence is their spread.", "Tensors have x along a and y in the plane of a and b, and a Born tensor is that of the atom at its site's listed position, with a row for each direction of the field. An element's sites are numbered in the structure's order.", "The listed frequencies are harmonic, at Γ and transverse, with each degenerate set given once, and a negative one is imaginary. Stability away from Γ wasn't calculated.", "The remaining notes are on the crystal's structure and ground state.", "The gap in r²SCAN is typically 20 to 30% too narrow, by our tests."], "structure": {"cell": {"a": 4.534, "c": 8.807}, "sites": [["Ti", "4e", 0, 0, 0.3344], ["Ge", "2a", 0, 0, 0], ["O", "4f", 0.2996, 0.2996, 0], ["O", "8j", 0.3077, 0.3077, 0.3385]], "relaxed_in": "r²SCAN", "starting_structure": "a calculated one from the Alexandria database"}, "values": {"static_permittivity": null, "electronic_permittivity": 5.96, "ionic_permittivity": null, "refractive_index": 2.44, "principal_refractive_indices": [2.375, 2.375, 2.569], "birefringence": 0.194, "reflectance_below_the_gap": 0.175, "electronic_polarisability_Å3_per_formula_unit": 13.5, "static_permittivity_tensor": null, "electronic_permittivity_tensor": [[5.64, 0, 0], [0, 5.64, 0], [0, 0, 6.6]], "born_charges_e": [{"site": "Ti", "mean": 6.21, "tensor": [[5.83, 0.76, 0], [0.76, 5.83, 0], [0, 0, 6.97]]}, {"site": "Ge", "mean": 4.85, "tensor": [[4.74, 0.77, 0], [0.77, 4.74, 0], [0, 0, 5.07]]}, {"site": "O1", "mean": -2.87, "tensor": [[-2.45, -1.1, 0], [-1.1, -2.45, 0], [0, 0, -3.7]]}, {"site": "O2", "mean": -2.88, "tensor": [[-2.87, -1.51, 0.4], [-1.51, -2.87, 0.4], [0.43, 0.43, -2.9]]}], "infrared_active_frequencies_cm-1": [127, 202, 261, 279, 324, 375, 376, 504, 539, 586, 587, 762], "permittivity_that_each_adds": null, "other_optical_frequencies_cm-1": [-38, 152, 175, 216, 277, 297, 310, 323, 373, 374, 391, 412, 421, 454, 456, 463, 489, 527, 563, 614, 620, 720, 735, 750, 817], "highest_polar_longitudinal_frequency_cm-1": 798}, "ground_state": {"method": "r²SCAN", "program": "dft", "energy_above_hull_meV_per_atom": 34, "magnetic_order": "none"}, "notes_on_the_results": {"notes": ["The static permittivity is too unsure to count as a result. A vibration at Γ is imaginary, at 38i cm⁻¹, so in r²SCAN the crystal would distort, unless zero-point motion or heat holds it. The ions' response holds only at a minimum. Moving the atoms along the vibration at 38i cm⁻¹ would lower the space group to P2_1/c or C2/m, or further, depending on how its components are combined. As calculated, the static permittivity would be 73.5 in the plane of a and b and 55.1 along c, with a mean of 67.4.", "The lowest optical vibration's kinetic energy is 100% Ti, and the highest one's 100% O.", "The structure's symmetry forbids piezoelectricity."]}, "run_times": {"this_property": ["r²SCAN DFPT Γ-point phonons, permittivity and Born charges with their ground state (18 atoms, 72 k-points, further k-points of its own for the field's response): 29 s on 16 vCPUs (AMD EPYC)."]}}